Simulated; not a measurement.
{"formula": "YMg2Ni2", "space_group": "I4/mmm", "property": "plasma frequency and Fermi velocity", "method": {"name": "r²SCAN", "program": "The DFT code and BoltzTraP2 26.3.1", "known_error": "In our tests on 28 metals, its plasma frequencies missed the measured ones by 13% in the median and were mostly too high, most of all in the magnets Fe and FeSn, at 1.7 and 2.6 times the measured."}, "notes": ["BoltzTraP2 interpolated the bands from 187 irreducible k-points. The sums over the Fermi surface are at 300 K, without spin–orbit coupling. The plasma frequency is Drude's, unscreened. All electrons are taken to have one mean free path λ, which isn't calculated. Correlations that make electrons heavier are left out."], "values": {"plasma_frequency_eV": 4.88, "rms_fermi_velocity_1e5_m_per_s": 5.14, "resistivity_times_mean_free_path_1e-16_ohm_m2": 11.6, "lowest_plasma_frequency_eV": 4.71, "highest_plasma_frequency_eV": 5.21, "resistivity_times_mean_free_path_along_best_axis_1e-16_ohm_m2": 10.8, "resistivity_times_mean_free_path_along_worst_axis_1e-16_ohm_m2": 12.0}, "structure": {"cell": {"a": 4.002, "c": 11.392}, "sites": [["Y", "2a", 0, 0, 0], ["Mg", "4d", 0, 0.5, 0.25], ["Ni", "4e", 0, 0, 0.4017]], "relaxed_in": "r²SCAN", "starting_structure": "a calculated one from the Open Quantum Materials Database"}, "ground_state": {"method": "r²SCAN", "program": "dft", "energy_above_hull_meV_per_atom": 84, "magnetic_order": "none"}, "notes_on_the_results": {"notes": ["The plasma frequency is 4.71 eV in the ab plane and 5.21 along c, with a root mean square of 4.88. On their own k-mesh, these sums have 0.63 states per eV and atom at the Fermi level.", "The resistivity times λ is 12.0 × 10⁻¹⁶ Ω m² in the ab plane and 10.8 along c, with a harmonic mean of 11.6."]}, "run_times": {"this_property": ["r²SCAN single point with band energies, 3 runs (5 atoms, 512 k-points): from 12 s (bands at 87 k-points) to 24 s (bands at 320 k-points) on 4 vCPUs (AMD EPYC), summing to 51 s.", "BoltzTraP2, band interpolation and Boltzmann transport, 2 runs (5 atoms, 5 bands): 9 s (187 irreducible k-points) and 10 s (87 irreducible k-points) on 4 vCPUs (AMD EPYC).", "Together these used 4.7 vCPU-minutes."]}}